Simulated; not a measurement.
{"series": "CCCHCC* → CCCCC* + H* on CoAl(110)", "what_changes": "the layer that covers the face", "about": "These values are gathered from the members' own records, and the series may have further members that aren't given here. A pair of members is compared in the methods that have both. The methods disagree on it if two put it in opposite orders, each by more than any stated margin, and it's otherwise too close to tell if one is within that margin. Signs are counted likewise. A percentage is null where the mean size is within the margin. Agreement between methods doesn't show that they're right.", "quantities": [{"quantity": "the top above the reactants, in eV", "methods_and_checks": ["Plane-wave PAW DFT. rev-vdW-DF2 made the structures and vibrations, from starts that learned potentials proposed, and r²SCAN+rVV10, optB88-vdW and RPBE are single points on those structures. optB88-vdW is close kin to rev-vdW-DF2, so their agreement shows little. RPBE has no dispersion, so it binds large fragments too weakly, to the slab and to each other. A star marks what is adsorbed. Energies are electronic, with no zero-point energy unless they say so. PET-MAD ran with D3 dispersion. A covered cell keeps its whole layer, and no barrier to getting through that is counted. Against 15 barriers of small molecules on Ru, Rh, Ir and NiAl, derived from measurements (three are those of functionals that match molecular beams, one of them RPBE), the mean absolute error was 0.41 eV (46% of the mean size) in rev-vdW-DF2, 0.50 (55%) in r²SCAN+rVV10, 0.35 (39%) in optB88-vdW and 0.16 (18%) in RPBE. On average rev-vdW-DF2 put the 7 from the gas 0.56 eV (77%) too low, the 5 splittings on the surface 0.29 eV (31%) too low and the 3 recombinations 0.28 eV (22%) too high. In rev-vdW-DF2, 29 differences between them of over 0.2 eV (0.87 on average) were 58% off, and 86% had the right sign. So rev-vdW-DF2 missed our pass mark (0.2 eV and 25%, with differences under 50% off and 85% right in sign). RPBE met it. Trends between faces are barely tested. No measured case had a halogen, a precursor or a large ligand, or was on Mo or a silicide. That check is of clean faces. Among spectators only two values were checked, water's binding among O on Ru and CO's barrier to burning among O on Rh (with 0.44 of a layer, against the measured 0.5), and the mean absolute error was 0.18 eV (20% of the mean size) in rev-vdW-DF2, 0.33 (37%) in r²SCAN+rVV10, 0.18 (21%) in optB88-vdW and 0.27 (30%) in RPBE. These are too few for a pass."], "members": [{"member": "none", "rev-vdW-DF2": 1.65, "r²SCAN+rVV10": 1.73, "optB88-vdW": 1.7, "RPBE": 1.76}, {"member": "I*, 3 in the cell, or 3.3 a nm²", "rev-vdW-DF2": 2.21, "r²SCAN+rVV10": 2.3, "optB88-vdW": 2.26, "RPBE": 2.29}], "agreement": {"margin": 0.05, "all methods but RPBE": {"on_each_member's_sign": {"agree": 2, "disagree": 0}, "on_each_pair's_order": {"agree": 1, "disagree": 0}}, "all methods": {"on_each_member's_sign": {"agree": 2, "disagree": 0}, "on_each_pair's_order": {"agree": 1, "disagree": 0}}, "r²SCAN+rVV10 against rev-vdW-DF2": {"on_each_member's_sign": {"agree": 2, "disagree": 0}, "on_each_pair's_order": {"agree": 1, "disagree": 0}, "mean_difference": 0.085, "mean_absolute_difference_as_percent_of_the_mean_size": 4.4, "mean_absolute_difference_in_changes_between_members_as_percent_of_their_mean_size": 1.8}, "optB88-vdW against rev-vdW-DF2": {"on_each_member's_sign": {"agree": 2, "disagree": 0}, "on_each_pair's_order": {"agree": 1, "disagree": 0}, "mean_difference": 0.05, "mean_absolute_difference_as_percent_of_the_mean_size": 2.6, "mean_absolute_difference_in_changes_between_members_as_percent_of_their_mean_size": 0.0}, "RPBE against rev-vdW-DF2": {"on_each_member's_sign": {"agree": 2, "disagree": 0}, "on_each_pair's_order": {"agree": 1, "disagree": 0}, "mean_difference": 0.095, "mean_absolute_difference_as_percent_of_the_mean_size": 4.9, "mean_absolute_difference_in_changes_between_members_as_percent_of_their_mean_size": 5.4}}}]}